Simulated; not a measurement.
{"formula": "La4Ga3", "space_group": "R-3m", "property": "optical response and colour of a metal", "method": {"name": "r²SCAN", "program": "dft", "known_error": "In our tests on 21 metals, its reflectance near 633 nm missed the measured one by 4 percentage points in the median, but by 19 to 28 in copper, TiN and AuAl₂, and in an earlier test by 38 in VN."}, "notes": ["The spectrum is that of independent particles, without local fields or spin–orbit coupling. The free electrons' damping isn't calculated, but taken as 0.1 eV. The transitions between bands are smeared by 0.1 eV, and their lifetimes, which would smooth peaks and dips, are left out.", "A reflectance is a flat surface's at normal incidence, and the colour is that of its mirror reflection in daylight. They and ε are means over polarisations. The film is free-standing and has that mean ε, and the sunlight is AM1.5G. The sphere is far smaller than the wavelength, and a value for a range is a mean over photon energy. The dip is the lowest clear local minimum from 390 to 750 nm, and its place is only rough.", "r²SCAN misplaces the f levels of La, so the transitions from or to them are unreliable.", "The lowest plasmon is taken as the first energy at which ε₁ rises through zero with an ε₂ under 2, or under 5 if that zero is sharp. The strongest peak of energy loss can lie far higher. Over 8 eV ε₁ often grazes zero, so the plasmon can be many eV wide, and another zero could have counted. Its energy hasn't been tested against measurement."], "structure": {"cell": {"a": 5.286, "c": 25.664}, "sites": [["La", "6c", 0, 0, 0.1265], ["La", "6c", 0, 0, 0.3785], ["Ga", "3a", 0, 0, 0], ["Ga", "6c", 0, 0, 0.2485]], "relaxed_in": "r²SCAN", "starting_structure": "a calculated one from the Alexandria database"}, "values": {"unscreened_plasma_energy_of_free_electrons_eV": 2.54, "least_unscreened_plasma_energy_over_polarisations_eV": 2.43, "polarisation_of_plasmon_and_onset": "none, as they are those of the mean ε", "lowest_plasmon_eV": 11.72, "interband_onset_eV": null, "reflectance_percent": {"450 nm": 60, "550 nm": 56, "633 nm": 57, "650 nm": 58}, "permittivity_at_633_nm": {"ε1": -3.4, "ε2": 20}, "dip_in_reflectance": {"wavelength_nm": 520, "reflectance_percent": 55}, "interband_ε2": {"0.5 eV": 68, "0.75 eV": 41, "1 eV": 41, "1.25 eV": 35, "1.5 eV": 27, "2 eV": 20, "3 eV": 11, "5 eV": 5.6}, "plasmonic_quality_−ε1/ε2_at_633_nm": 0.17, "colour_CIELAB": {"L*": 80, "a*": 2, "b*": -3, "C*": 4}, "sunlight_absorbed_by_an_opaque_piece_percent": 40, "daylight_through_a_10_nm_film_percent": 23, "width_of_hyperbolic_range_eV": 0.0, "absorption_of_a_small_sphere_in_water_um2_per_um3": {"400 to 700 nm": 16, "700 to 1350 nm": 4.7}, "mean_interband_ε2_from_800_to_2500_nm": 40}, "ground_state": {"method": "r²SCAN", "program": "dft", "energy_above_hull_meV_per_atom": 111, "magnetic_order": "none"}, "notes_on_the_results": {"notes": ["The free electrons' plasma energy is 2.54 eV (2.6 across c and 2.4 along c). The mean ε₁ first rises through zero at 0.35 eV, but with an ε₂ of 80 that is too damped to count as a plasmon. The lowest zero that is sharp, or has little loss, is the plasmon at 11.72 eV.", "The mean ε₂ of the transitions between bands is already over 1 at 0.3 eV, the lowest energy that is looked at, so no onset is given. A clear window, in which it stays under 1 just above the plasmon, is looked for only where the plasmon lies under 5 eV.", "The absorption of a small sphere of it in water has no strong, clear peak between 0.5 and 5 eV, but rises to 91 μm² per μm³ by 5 eV. The sphere's plasmon needs ε₁ near −3.5 and a small ε₂.", "From 0.34 eV to 0.76 eV, ε₁ is negative for one polarisation and positive for another, and that is the widest of several such stretches. But to count as hyperbolic it has to be larger in size than ε₂ in both, and no such range is 0.05 eV wide. Within that stretch it comes nearest at 0.51 eV, where ε is 12 + 74i across c and −12 + 70i along c."]}, "run_times": {"this_property": ["r²SCAN single point with independent-particle optics (7 atoms, 256 k-points, 149 bands, k·p interpolation between the k-points): 2.2 min on 4 vCPUs (Intel Xeon)."]}}